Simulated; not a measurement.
{"material": "amorphous Hf₀.₅Si₀.₅O₁.₂₂N₀.₅₂ on Si", "family": "amorphous insulators on silicon, germanium and other cubic channels", "design": {"channel": "Si", "host": "Si", "guest": "Hf", "share": 0.5, "nitrogen": 0.3}, "what": "one cell of amorphous Hf₀.₅Si₀.₅O₁.₂₂N₀.₅₂", "formula": "Hf21N22O51Si21", "method": "Quenched from the melt with the learned potential PET-MAD, which also gave the vibrations, and relaxed with its cell in r²SCAN (our DFT code). The gap with vibrations is from one snapshot, so its difference from the gap at rest is noisy. A gap is at Γ. It passes over one filled level for every 20 anions, and up to as many empty ones that are spread over fewer than ten atoms. The optical permittivity is from r²SCAN in VASP.", "check_against_measurements": {"summary": "This method failed its check, against internal photoemission from one group on 12 channels and photoemission from seven groups on silicon. Between channels, a change in the insulator's conduction edge over the channel's valence edge was 0.68 eV off (root mean square), where 0.5 was allowed and predicting no change gives 0.70. A change of insulator was 0.69 eV off for electrons, against 0.64, and 0.87 for holes, against 0.92. Without silica, both were about twice as far off as predicting no change. Against internal photoemission, the conduction edges of insulators other than silica lay 0.5 eV too low on silicon, on average, and 0.5 eV too high on germanium. Barriers for holes were 0.7 eV too high on average, and Al₂O₃'s and HfO₂'s on silicon 0.9 to 2.3 eV too high. Nine of the alloy channels weren't compared, SiGe among them. The channel's gap, which the barrier for electrons subtracts, is unchecked, as are the density, the permittivity and the bonds.", "properties": {}}, "caveats": ["By our own rule, a cell is partly crystallised if its cations' strongest Bragg peak is over half a perfect crystal's. Glassy ones have 0.15 to 0.4 of it, and some lie between.", "The hybrid's gaps of these glasses can miss those of real films by about 2 eV either way. Silica's is 9.9 eV against a measured 8.9 (Afanas'ev and Stesmans, 2000)."], "quench_ps": 13.8, "partly_crystallised": false, "density_g_cm3": 6.289, "optical_permittivity_zz": 3.884, "gap_ev": {"r2scan": 3.521, "hse06": 4.45, "dielectric_dependent_pbe0": 5.272, "dielectric_dependent_pbe0_with_vibrations": 5.053}, "cations": {"Hf": {"anions_around": 6.048, "median_bond_angstrom": 2.124}, "Si": {"anions_around": 4.0, "median_bond_angstrom": 1.655}}, "largest_force_left_ev_angstrom": 0.046, "structure_from_learned_potential": {"lattice_angstrom": [[11.321, 0.0, 0.0], [0.0, 11.321, 0.0], [0.0, 0.0, 11.321]], "sites_fractional": [["N", 0.9329, 0.8542, 0.6458], ["O", 0.4529, 0.2727, 0.685], ["O", 0.1305, 0.9405, 0.5986], ["N", 0.399, 0.6136, 0.542], ["Hf", 0.4483, 0.0382, 0.973], ["Hf", 0.3099, 0.6061, 0.7056], ["Hf", 0.7563, 0.4954, 0.5332], ["Si", 0.7913, 0.1778, 0.1834], ["N", 0.3787, 0.1646, 0.3849], ["O", 0.0027, 0.1004, 0.7157], ["O", 0.6515, 0.2554, 0.8438], ["Si", 0.3912, 0.9035, 0.2475], ["O", 0.3081, 0.1574, 0.8016], ["O", 0.4667, 0.6515, 0.7709], ["Hf", 0.7355, 0.0274, 0.5368], ["Si", 0.511, 0.6757, 0.1183], ["Hf", 0.3316, 0.3186, 0.876], ["O", 0.0683, 0.2945, 0.8226], ["O", 0.8497, 0.2311, 0.3024], ["Hf", 0.6338, 0.3386, 0.0159], ["O", 0.8552, 0.0639, 0.1356], ["Hf", 0.7134, 0.0677, 0.8471], ["O", 0.8256, 0.5558, 0.1601], ["Hf", 0.0838, 0.4738, 0.8219], ["O", 0.4129, 0.878, 0.882], ["N", 0.1238, 0.2741, 0.3942], ["Hf", 0.1631, 0.6987, 0.2596], ["O", 0.7033, 0.4686, 0.3699], ["O", 0.4966, 0.4101, 0.854], ["O", 0.8675, 0.6229, 0.5717], ["N", 0.4516, 0.0284, 0.1705], ["O", 0.7786, 0.2804, 0.0847], ["O", 0.1155, 0.5934, 0.6862], ["Hf", 0.7763, 0.7555, 0.6528], ["O", 0.3168, 0.639, 0.3194], ["N", 0.8144, 0.7452, 0.3096], ["N", 0.678, 0.8998, 0.7567], ["O", 0.6503, 0.9035, 0.256], ["O", 0.7452, 0.1319, 0.6772], ["Si", 0.3579, 0.1591, 0.6648], ["Si", 0.1928, 0.333, 0.098], ["Si", 0.5669, 0.3323, 0.7473], ["O", 0.2479, 0.6287, 0.8834], ["Si", 0.6852, 0.8041, 0.3572], ["N", 0.7435, 0.8579, 0.4871], ["O", 0.8921, 0.4584, 0.7646], ["O", 0.643, 0.6292, 0.5851], ["N", 0.2303, 0.4372, 0.995], ["Si", 0.5253, 0.6927, 0.5268], ["O", 0.2475, 0.1929, 0.5791], ["Si", 0.1875, 0.3959, 0.3276], ["Hf", 0.4341, 0.2262, 0.2205], ["Si", 0.2328, 0.1733, 0.4357], ["O", 0.5933, 0.5973, 0.2043], ["N", 0.6683, 0.3937, 0.6619], ["O", 0.2639, 0.4464, 0.4402], ["O", 0.4364, 0.9295, 0.383], ["O", 0.6027, 0.7223, 0.0128], ["Si", 0.2912, 0.5744, 0.012], ["Hf", 0.5718, 0.5869, 0.8902], ["O", 0.0515, 0.3248, 0.1096], ["Si", 0.5905, 0.4785, 0.2833], ["O", 0.0042, 0.6809, 0.1695], ["Si", 0.1435, 0.9778, 0.2718], ["O", 0.1643, 0.0514, 0.3956], ["O", 0.8439, 0.9576, 0.9143], ["N", 0.0092, 0.9132, 0.2539], ["O", 0.4755, 0.4715, 0.3659], ["Si", 0.0047, 0.1659, 0.8464], ["O", 0.512, 0.8169, 0.5893], ["N", 0.2465, 0.8742, 0.2487], ["N", 0.9733, 0.5425, 0.949], ["Si", 0.6064, 0.0034, 0.1625], ["Hf", 0.2356, 0.8112, 0.9155], ["O", 0.6009, 0.0851, 0.4473], ["O", 0.2344, 0.6848, 0.0859], ["Hf", 0.4929, 0.9152, 0.727], ["O", 0.0755, 0.7453, 0.4384], ["N", 0.6255, 0.9844, 0.0135], ["O", 0.6514, 0.1358, 0.2077], ["O", 0.0777, 0.844, 0.9622], ["Hf", 0.9318, 0.8526, 0.4026], ["Hf", 0.0912, 0.7651, 0.6165], ["Si", 0.8606, 0.6938, 0.1796], ["Hf", 0.7287, 0.822, 0.9304], ["Hf", 0.9571, 0.2192, 0.4337], ["Hf", 0.9581, 0.9427, 0.0573], ["N", 0.2818, 0.327, 0.2188], ["N", 0.7672, 0.6716, 0.8281], ["N", 0.0475, 0.0825, 0.9584], ["Si", 0.3626, 0.5456, 0.4151], ["Hf", 0.8138, 0.3001, 0.7175], ["O", 0.5668, 0.3641, 0.1928], ["N", 0.1135, 0.5065, 0.2608], ["Si", 0.1734, 0.089, 0.0288], ["N", 0.9198, 0.0474, 0.496], ["N", 0.7135, 0.4751, 0.9387], ["O", 0.2399, 0.7815, 0.7303], ["O", 0.5317, 0.0708, 0.8194], ["N", 0.4397, 0.5771, 0.0293], ["Hf", 0.9869, 0.4929, 0.1265], ["O", 0.8752, 0.3299, 0.5486], ["O", 0.4536, 0.7914, 0.1763], ["O", 0.2695, 0.989, 0.9923], ["O", 0.2382, 0.2188, 0.0129], ["Si", 0.0, 0.992, 0.6215], ["O", 0.8355, 0.7925, 0.0741], ["O", 0.2694, 0.4349, 0.7596], ["Si", 0.459, 0.0522, 0.4564], ["Si", 0.8371, 0.5416, 0.8789], ["O", 0.5728, 0.72, 0.3917], ["O", 0.8627, 0.1965, 0.8615], ["O", 0.1511, 0.0818, 0.1694], ["O", 0.4672, 0.2298, 0.0174], ["N", 0.4267, 0.0416, 0.605]]}, "structure_after_r2scan": {"lattice_angstrom": [[11.312, -0.106, 0.11], [-0.106, 11.312, 0.124], [0.11, 0.124, 11.274]], "sites_fractional": [["N", 0.9378, 0.8472, 0.6437], ["O", 0.4518, 0.271, 0.6889], ["O", 0.1318, 0.9492, 0.6071], ["N", 0.3981, 0.6163, 0.5393], ["Hf", 0.4469, 0.0392, 0.9705], ["Hf", 0.3131, 0.6131, 0.7062], ["Hf", 0.7563, 0.493, 0.5249], ["Si", 0.7916, 0.1787, 0.1846], ["N", 0.3806, 0.1606, 0.3854], ["O", 0.9982, 0.0968, 0.7234], ["O", 0.649, 0.2561, 0.8447], ["Si", 0.3904, 0.9008, 0.2473], ["O", 0.3054, 0.1551, 0.8048], ["O", 0.4721, 0.663, 0.7694], ["Hf", 0.7238, 0.014, 0.5574], ["Si", 0.5089, 0.6765, 0.1168], ["Hf", 0.3293, 0.3204, 0.871], ["O", 0.07, 0.2956, 0.8224], ["O", 0.8486, 0.2233, 0.3063], ["Hf", 0.639, 0.3334, 0.0188], ["O", 0.8477, 0.0633, 0.1336], ["Hf", 0.7134, 0.0695, 0.8456], ["O", 0.8243, 0.5537, 0.1611], ["Hf", 0.0844, 0.4765, 0.8221], ["O", 0.4126, 0.875, 0.8915], ["N", 0.1229, 0.2661, 0.3972], ["Hf", 0.1621, 0.695, 0.2625], ["O", 0.7024, 0.464, 0.3637], ["O", 0.4949, 0.4142, 0.8492], ["O", 0.8682, 0.6196, 0.5661], ["N", 0.4515, 0.0265, 0.1691], ["O", 0.7863, 0.2882, 0.09], ["O", 0.1203, 0.6013, 0.6867], ["Hf", 0.7793, 0.7471, 0.6466], ["O", 0.3162, 0.6352, 0.3171], ["N", 0.8166, 0.7466, 0.3073], ["N", 0.6823, 0.9067, 0.7422], ["O", 0.6539, 0.9078, 0.2536], ["O", 0.7489, 0.1413, 0.6754], ["Si", 0.3565, 0.1547, 0.6672], ["Si", 0.1911, 0.333, 0.0997], ["Si", 0.5665, 0.3332, 0.7479], ["O", 0.2476, 0.6308, 0.8826], ["Si", 0.6888, 0.8068, 0.3541], ["N", 0.749, 0.8541, 0.4841], ["O", 0.8966, 0.4624, 0.7666], ["O", 0.6425, 0.6264, 0.5776], ["N", 0.2278, 0.4386, 0.9937], ["Si", 0.5271, 0.6948, 0.5226], ["O", 0.2487, 0.1902, 0.5806], ["Si", 0.1865, 0.3918, 0.3299], ["Hf", 0.4308, 0.2246, 0.2174], ["Si", 0.2332, 0.1676, 0.4377], ["O", 0.5911, 0.5977, 0.2019], ["N", 0.6698, 0.3958, 0.6608], ["O", 0.262, 0.4423, 0.4419], ["O", 0.4306, 0.925, 0.3841], ["O", 0.6025, 0.7237, 0.0092], ["Si", 0.2896, 0.5755, 0.0114], ["Hf", 0.5722, 0.5875, 0.8881], ["O", 0.0497, 0.3239, 0.1147], ["Si", 0.5886, 0.4772, 0.2812], ["O", 0.0048, 0.6791, 0.1715], ["Si", 0.1462, 0.9773, 0.2712], ["O", 0.1681, 0.0434, 0.3977], ["O", 0.8448, 0.9596, 0.911], ["N", 0.008, 0.9201, 0.2515], ["O", 0.4754, 0.4703, 0.3691], ["Si", 0.0021, 0.1676, 0.8502], ["O", 0.5189, 0.8193, 0.5848], ["N", 0.245, 0.8712, 0.2457], ["N", 0.9737, 0.5443, 0.9508], ["Si", 0.6064, 0.0056, 0.1592], ["Hf", 0.2331, 0.8124, 0.9205], ["O", 0.6006, 0.0719, 0.4545], ["O", 0.2328, 0.6859, 0.0841], ["Hf", 0.4883, 0.9061, 0.7287], ["O", 0.0805, 0.7526, 0.4363], ["N", 0.6264, 0.989, 0.0095], ["O", 0.6478, 0.1406, 0.2026], ["O", 0.0746, 0.8466, 0.9626], ["Hf", 0.9328, 0.8553, 0.4038], ["Hf", 0.1006, 0.7721, 0.6149], ["Si", 0.8612, 0.6916, 0.1792], ["Hf", 0.7325, 0.8214, 0.9261], ["Hf", 0.953, 0.2161, 0.4389], ["Hf", 0.954, 0.9437, 0.0585], ["N", 0.2807, 0.3267, 0.219], ["N", 0.7667, 0.6716, 0.8267], ["N", 0.0454, 0.0869, 0.9656], ["Si", 0.3618, 0.5435, 0.4157], ["Hf", 0.8147, 0.3056, 0.7184], ["O", 0.5638, 0.3643, 0.1919], ["N", 0.1112, 0.503, 0.2642], ["Si", 0.174, 0.0914, 0.0297], ["N", 0.9159, 0.0448, 0.5054], ["N", 0.7121, 0.4739, 0.9372], ["O", 0.2505, 0.7889, 0.7292], ["O", 0.531, 0.0648, 0.8142], ["N", 0.4374, 0.5797, 0.0281], ["Hf", 0.9848, 0.4907, 0.1291], ["O", 0.8764, 0.336, 0.547], ["O", 0.4548, 0.7911, 0.1764], ["O", 0.2661, 0.9913, 0.9905], ["O", 0.2369, 0.2228, 0.0113], ["Si", 0.9975, 0.9915, 0.6269], ["O", 0.8352, 0.7882, 0.0696], ["O", 0.2698, 0.4397, 0.7571], ["Si", 0.4562, 0.0459, 0.4582], ["Si", 0.8388, 0.5431, 0.88], ["O", 0.573, 0.7234, 0.3862], ["O", 0.8606, 0.2003, 0.8649], ["O", 0.1641, 0.0861, 0.1727], ["O", 0.4669, 0.2296, 0.0167], ["N", 0.4214, 0.0358, 0.6087]]}, "run_times": ["r²SCAN and HSE06 on the channel's crystal in our DFT code (8 atoms): 26 s on 16 vCPUs (Intel Xeon).", "melt, quench and vibrations of the glass with PET-MAD, 6 runs (115 atoms): 854 to 1,051 s each on 4 vCPUs (Intel Xeon).", "r²SCAN relaxation of the glass in our DFT code, 6 runs (115 atoms): 236 to 653 s each on 16 vCPUs (AMD EPYC, Intel Xeon).", "levels of the glass in our DFT code, once with HSE06 and twice with dielectric-dependent PBE0, 6 runs (115 atoms): 371 to 862 s each on 16 vCPUs (AMD EPYC, Intel Xeon).", "melt and quench of the insulator on the channel with PET-MAD, 10 runs (228 atoms): 1,115 to 1,429 s each on 16 vCPUs (AMD EPYC).", "r²SCAN relaxation of the stack in our DFT code, 10 runs (228 atoms): 126 to 546 s each on 16 vCPUs (AMD EPYC, Intel Xeon)."]}